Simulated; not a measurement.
{"formula": "CaAlGeF", "space_group": "P4/nmm", "property": "relaxed structure and formation energy", "method": {"name": "r²SCAN", "program": "dft", "known_error": "On compounds other than oxides and halides in our tests, it missed measured formation enthalpies by 0.06 eV per atom and volumes by 1.6% on average. Its competing phases and elements may have used one too. Put on one zero, their energies agreed within 0.13 meV per atom in nine of ten, but about one magnetic run in fifty ended in another state."}, "notes": ["A learned potential took the relaxation's first steps, and DFT finished it. No distortion of lower symmetry was looked for, except any that an order of spins or orbitals brings, so the crystal may be unstable against one.", "The hull is built from a list of measured and predicted phases of these elements, in the same method. Most of those were relaxed by a learned potential and then loosely by DFT, which in a few left the potential's cell as it was.", "The formation energy is relative to fcc Ca, fcc Al, diamond Ge and F₂ molecules.", "Our list of phases has no other structure of this formula, so none was compared."], "caution": "Some of these results are doubtful; see the notes after them.", "values": {"formation_energy_eV_per_atom": -1.851, "energy_above_hull_meV_per_atom": 42, "cohesive_energy_eV_per_atom": 4.46, "band_gap_eV": 0.2, "gap_is_direct": false, "least_direct_gap_eV": 0.22, "density_g_per_cm3": 3.67, "volume_Å3_per_atom": 17.94, "magnetic_order": "none", "dimensions_of_bonding": 3, "is_polar": false, "nearest_neighbours_Å": {"Ca–F": 2.35, "Al–Ge": 2.57}, "neighbours": {"Ca": "4 F at 2.35 Å and 4 Ge at 3.27 Å", "Al": "4 Ge at 2.57 Å and 4 Al at 2.83 Å", "Ge": "4 Al at 2.57 Å and 4 Ca at 3.27 Å", "F": "4 Ca at 2.35 Å [FCa₄ tetrahedron, angles 106 to 116°]"}, "shortest_distances_of_other_pairs_Å": {"Ca–Ca": 3.77, "Ca–Al": 3.81}, "lowest_mixture_of_other_formulas": [{"formula": "CaAl2Ge2", "space_group": "P-3m1", "share_of_atoms": 0.625, "formation_energy_eV_per_atom": -0.481, "structure_is_from": "the Materials Project"}, {"formula": "CaF2", "space_group": "Fm-3m", "share_of_atoms": 0.375, "formation_energy_eV_per_atom": -4.245, "structure_is_from": "the Materials Project"}], "energy_above_that_mixture_meV_per_atom": 42}, "structure": {"origin_choice": 2, "cell": {"a": 4.002, "c": 8.962}, "sites": [["Ca", "2c", 0.25, 0.25, 0.3614], ["Al", "2a", 0.75, 0.25, 0], ["Ge", "2c", 0.25, 0.25, 0.8209], ["F", "2b", 0.75, 0.25, 0.5]], "relaxed_in": "r²SCAN", "before_relaxation": {"source": "a calculated one from the Alexandria database", "space_group": "P4/nmm", "origin_choice": 2, "cell": {"a": 4.039, "c": 9.054}, "sites": [["Ca", "2c", 0.25, 0.25, 0.3599], ["Al", "2a", 0.75, 0.25, 0], ["Ge", "2c", 0.25, 0.25, 0.8201], ["F", "2b", 0.75, 0.25, 0.5]]}}, "notes_on_the_results": {"notes": ["With a gap as narrow as this crystal's, r²SCAN can put the wrong valley lowest, as it does in Ge.", "Through its 4 F, Ca shares edges with 4 Ca, and corners with 4 Ca (Ca–F–Ca 116°). That count leaves out Al and Ge.", "No moments survive from a start with parallel spins.", "The band gap is indirect, from a point near k = (0.17, 0, 0.11) to Γ. At their nearest, the two edges' k-points lie 0.27 Å⁻¹ apart. The least direct gap lies at Γ. Here k is in the reciprocal axes of the conventional cell.", "In r²SCAN, a gap as narrow as this crystal's is often half the real one, or less."]}, "run_times": {"relaxation_and_ground_state": ["The learned potential PET-MAD, first guess at the structure, which DFT may not use (8 atoms): 10 s on 4 vCPUs (Intel Xeon).", "r²SCAN single point, 4 runs (8 atoms): from 5 s (72 k-points, light settings) to 10 s (64 k-points, spin-polarised) on 4 vCPUs (AMD EPYC), summing to 30 s.", "r²SCAN relaxation (8 atoms, 128 k-points, 5 steps): 10 s on 4 vCPUs (AMD EPYC).", "r²SCAN single point with band energies, 6 runs (8 atoms, 192 k-points): from 6 s (bands at 8 k-points) to 12 s (bands at 105 k-points) on 4 vCPUs (AMD EPYC), summing to 46 s.", "Together these used 6.4 vCPU-minutes."]}}